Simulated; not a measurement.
{"formula": "La2RuPdC", "space_group": "P4/mmm", "property": "optical response and colour of a metal", "method": {"name": "r²SCAN", "program": "dft", "known_error": "In our tests on 21 metals, its reflectance near 633 nm missed the measured one by 4 percentage points in the median, but by 19 to 28 in copper, TiN and AuAl₂, and in an earlier test by 38 in VN."}, "notes": ["The spectrum is that of independent particles, without local fields or spin–orbit coupling. The free electrons' damping isn't calculated, but taken as 0.1 eV. The transitions between bands are smeared by 0.1 eV, and their lifetimes, which would smooth peaks and dips, are left out.", "A reflectance is a flat surface's at normal incidence, and the colour is that of its mirror reflection in daylight. They and ε are means over polarisations. The film is free-standing and has that mean ε, and the sunlight is AM1.5G. The sphere is far smaller than the wavelength, and a value for a range is a mean over photon energy.", "r²SCAN misplaces the f levels of La, so the transitions from or to them are unreliable.", "The lowest plasmon is taken as the first energy at which ε₁ rises through zero with an ε₂ under 2, or under 5 if that zero is sharp. The strongest peak of energy loss can lie far higher. Over 8 eV ε₁ often grazes zero, so the plasmon can be many eV wide, and another zero could have counted. Its energy hasn't been tested against measurement."], "values": {"unscreened_plasma_energy_of_free_electrons_eV": 4.48, "least_unscreened_plasma_energy_over_polarisations_eV": 3.34, "polarisation_of_plasmon_and_onset": "along c", "lowest_plasmon_eV": 8.28, "interband_onset_eV": null, "reflectance_percent": {"450 nm": 44, "550 nm": 51, "633 nm": 54, "650 nm": 55}, "permittivity_at_633_nm": {"ε1": -2.7, "ε2": 17}, "interband_ε2": {"0.5 eV": 34, "0.75 eV": 25, "1 eV": 21, "1.25 eV": 19, "1.5 eV": 16, "2 eV": 16, "3 eV": 8.8, "5 eV": 6.9}, "plasmonic_quality_−ε1/ε2_at_633_nm": 0.16, "colour_CIELAB": {"L*": 76, "a*": -1, "b*": 7, "C*": 7}, "sunlight_absorbed_by_an_opaque_piece_percent": 46, "daylight_through_a_10_nm_film_percent": 31, "width_of_hyperbolic_range_eV": 0.0, "absorption_of_a_small_sphere_in_water_um2_per_um3": {"400 to 700 nm": 21, "700 to 1350 nm": 7.0}, "mean_interband_ε2_from_800_to_2500_nm": 22}, "structure": {"cell": {"a": 5.305, "c": 3.857}, "sites": [["La", "2e", 0, 0.5, 0.5], ["Ru", "1a", 0, 0, 0], ["Pd", "1c", 0.5, 0.5, 0], ["C", "1b", 0, 0, 0.5]], "relaxed_in": "r²SCAN", "starting_structure": "a calculated one from the Alexandria database"}, "ground_state": {"method": "r²SCAN", "program": "dft", "energy_above_hull_meV_per_atom": 88, "magnetic_order": "none"}, "notes_on_the_results": {"notes": ["The free electrons' plasma energy is 4.48 eV (3.3 across c and 6.1 along c). The plasmon is given for light polarised along c, where the crystal conducts best. That polarisation's ε₁ first rises through zero at 3.04 eV, but with an ε₂ of 9.0 that is too damped to count as a plasmon. The lowest zero that is sharp, or has little loss, is the plasmon at 8.28 eV.", "For light polarised along c, the ε₂ of the transitions between bands is already over 1 at 0.3 eV, the lowest energy that is looked at, so no onset is given. A clear window, in which it stays under 1 just above the plasmon, is looked for only where the plasmon lies under 5 eV.", "At 633 nm, depending on the polarisation, it reflects 52% across c and 59% along c, a contrast of 8 points by the unrounded values.", "The absorption of a small sphere of it in water has no strong, clear peak between 0.5 and 5 eV, but rises to 61 μm² per μm³ by 5 eV. The sphere's plasmon needs ε₁ near −3.5 and a small ε₂.", "From 3.66 eV to 5.30 eV, ε₁ is negative for one polarisation and positive for another, and that is the widest of several such stretches. But to count as hyperbolic it has to be larger in size than ε₂ in both, and no such range is 0.05 eV wide. Within that stretch it comes nearest at 4.31 eV, where ε is 0.91 + 7.4i across c and −1.2 + 9.9i along c."]}, "run_times": {"this_property": ["r²SCAN single point with independent-particle optics (5 atoms, 512 k-points, 98 bands, k·p interpolation between the k-points): 85 s on 4 vCPUs (Intel Xeon)."]}}